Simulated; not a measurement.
{"formula": "Cu2NiGe", "space_group": "I4/mmm", "property": "band gap", "method": {"name": "HSE06, without phonons or spin–orbit coupling", "program": "dft", "known_error": "In our tests HSE06 closed several narrow gaps, of up to 0.3 eV, and an optical one of 0.75 eV. A zero can also be false where the real crystal has a lower symmetry."}, "values": {"band_gap_eV": 0.0}, "structure": {"cell": {"a": 3.508, "c": 7.697}, "sites": [["Cu", "4d", 0, 0.5, 0.25], ["Ni", "2a", 0, 0, 0], ["Ge", "2b", 0, 0, 0.5]], "relaxed_in": "r²SCAN", "starting_structure": "a calculated one from the Alexandria database"}, "ground_state": {"method": "r²SCAN", "program": "dft", "energy_above_hull_meV_per_atom": 84, "band_gap_eV": 0.0, "magnetic_order": "none"}, "run_times": {"this_property": ["HSE06 single point with band energies (4 atoms, 432 k-points, bands at 4 k-points): 11 s on 16 vCPUs (Intel Xeon)."]}}